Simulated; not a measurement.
{"material": "amorphous Ga₁₄Se₆₄Te₂₂", "nominal_atomic_percent": {"Ga": 14.0, "Se": 64.0, "Te": 22.0}, "how_its_cells_were_made": "A learned potential (a NEP) cooled 6 melts of about 100 atoms (starting temperature 1200 K) at 0.7 K/ps, under 0.3 GPa, and another, PET-MAD, annealed them. VASP, in r²SCAN+rVV10 without spin, then relaxed each glass's atoms and volume at 0 K. The melts were cooled under a load, which was chosen to bring six trial glasses near their measured densities. So fast a quench leaves more disorder than a real glass has, and the composition may really crystallise or unmix.", "cell": "Number 6 of 6. One cell's values scatter about the glass's.", "atoms_in_the_cell": {"Ga": 14, "Se": 64, "Te": 22}, "structure": {"method": "A learned potential's quench, last relaxed in r²SCAN+rVV10 by our DFT code.", "cubic_cell_side_angstrom": 14.452, "positions_angstrom": {"Ga": [[13.72, 0.36, 10.44], [10.31, 9.71, 8.66], [7.67, 14.18, 2.14], [13.65, 2.15, 2.12], [1.36, 4.16, 0.0], [5.89, 12.75, 5.54], [0.64, 2.4, 7.6], [8.17, 9.73, 5.52], [1.49, 4.05, 4.15], [11.27, 12.35, 10.1], [1.01, 3.52, 11.07], [9.27, 12.97, 7.32], [6.77, 10.88, 8.77], [1.32, 0.85, 13.71]], "Se": [[12.24, 8.72, 13.73], [3.57, 9.84, 13.27], [6.27, 3.14, 1.56], [7.9, 6.69, 2.3], [8.34, 11.84, 1.94], [2.82, 7.49, 3.82], [3.25, 4.59, 10.96], [5.73, 0.61, 6.17], [13.55, 0.87, 0.11], [1.95, 13.03, 14.41], [11.3, 11.73, 7.65], [11.85, 1.54, 11.32], [5.82, 6.94, 13.44], [7.87, 7.21, 12.3], [5.08, 1.42, 10.41], [8.37, 3.42, 11.68], [8.09, 9.08, 7.85], [1.01, 7.76, 0.47], [10.14, 0.06, 10.64], [14.07, 6.72, 5.95], [1.16, 11.5, 3.93], [5.97, 9.74, 10.77], [13.55, 12.48, 10.81], [8.74, 1.0, 0.4], [6.68, 5.96, 9.85], [3.01, 2.38, 7.73], [7.78, 13.0, 9.16], [10.14, 0.75, 6.82], [8.08, 3.11, 3.11], [13.71, 0.41, 7.95], [2.9, 2.39, 0.12], [11.63, 7.76, 8.17], [11.0, 12.67, 13.54], [8.27, 12.16, 5.22], [14.42, 4.17, 9.03], [2.41, 9.61, 0.85], [11.34, 2.29, 2.68], [2.7, 6.22, 14.34], [5.22, 14.29, 2.32], [13.25, 9.0, 3.11], [8.64, 5.84, 6.19], [9.72, 7.42, 0.91], [10.27, 8.71, 4.98], [4.82, 12.22, 3.45], [3.88, 0.19, 7.68], [14.1, 4.31, 12.83], [3.66, 3.14, 4.26], [2.15, 12.78, 5.73], [1.97, 6.11, 5.49], [8.89, 5.21, 13.15], [11.64, 3.92, 7.3], [14.15, 3.1, 5.46], [5.45, 4.67, 8.26], [1.15, 7.53, 9.16], [10.4, 4.63, 5.3], [10.2, 10.4, 10.92], [8.15, 1.0, 4.16], [6.34, 8.53, 4.51], [5.14, 7.86, 9.61], [11.19, 10.11, 3.27], [4.94, 11.36, 7.28], [0.16, 4.46, 2.15], [10.02, 3.95, 8.93], [1.44, 1.09, 11.24]], "Te": [[4.79, 13.59, 13.97], [11.1, 3.65, 0.57], [6.01, 2.55, 12.5], [0.25, 13.15, 2.08], [13.68, 8.32, 11.55], [2.28, 9.84, 9.28], [2.42, 6.89, 11.46], [6.14, 8.17, 1.23], [11.63, 6.06, 1.82], [4.75, 4.84, 2.69], [6.9, 3.95, 6.22], [0.7, 12.57, 7.83], [8.52, 1.89, 8.3], [14.2, 9.18, 5.51], [12.6, 11.02, 0.2], [11.66, 6.76, 10.48], [4.81, 13.37, 11.11], [0.43, 0.81, 3.97], [1.71, 10.96, 11.79], [4.04, 9.32, 5.46], [8.71, 11.58, 13.92], [7.41, 14.3, 13.04]]}}, "density": {"method": "The volume that VASP's r²SCAN+rVV10 gave after the learned potential's quench.", "known_error": "It was about 4% under the measured density in 32 chalcogenide glasses and films.", "g_per_cm3": 4.86}, "thermal_conductivity": {"method": "Calculated by the harmonic theory of Allen and Feldman, in r²SCAN+rVV10 without spin, by our plane-wave PAW DFT code. That relaxed the cell's atoms again at its volume, to 0.003 eV/Å, and found its force constants by perturbation theory, at 420 eV and Γ. They were interpolated to 4×4×4 wavevectors. The long-ranged forces of the Born charges are left out in this cell, where the filled and empty levels at that k-point, which may be a defect's, lie within 0.5 eV, and the levels there are smeared by 0.05 eV. A mode's diffusivity sums its couplings to the others by the heat flux, and we gave that sum's delta function a Gaussian's standard deviation of 0.33 meV, which is four spacings of the lower half of the modes. The modes have Bose–Einstein statistics, and the structure is frozen at every temperature. Anharmonicity, the long free paths of sound waves, any electrons' heat and a film's interfaces are left out.", "known_error": "It usually reads low, and it failed its check on changes. For about 35 chalcogenide glasses and films at room temperature, it gave a median of about 0.75 of the measured value, and 0.6 to 1.15 for eight in ten. Most bulk selenides read about 0.7, as did Ge₂Sb₂Te₅, the best-measured film, while one laboratory's films and two Te-rich glasses mostly read high. It followed the changes among bulk Ge–Ga–Se glasses, but among like tellurides it did worse than assuming none. Other temperatures are unchecked, and many such glasses soften or crystallise below 600 K.", "at_300_k_w_per_m_k": 0.147, "along_x_y_and_z_at_300_k_w_per_m_k": [0.141, 0.144, 0.155], "by_temperature_w_per_m_k": {"100 K": 0.136, "150 K": 0.142, "200 K": 0.145, "250 K": 0.146, "300 K": 0.147, "400 K": 0.147, "500 K": 0.148, "600 K": 0.148}}, "run_times": ["r²SCAN+rVV10 relaxation, perturbation theory and Allen–Feldman sums in our DFT code (100 atoms): 3,833 s on 16 vCPUs (AMD EPYC)."]}